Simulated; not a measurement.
{"material": "amorphous Si₃₆Al₃₅Hf₂₉ oxynitride with 20% N", "nominal_atomic_percent": {"Al": 13.16, "Hf": 10.91, "N": 12.48, "O": 49.91, "Si": 13.54}, "how_its_cells_were_made": "The learned potential PET-MAD-S 1.6 cooled 6 melts of about 101 atoms (starting temperature 4000 to 4400 K) at 88 to 98 K/ps, with its pressure corrected to DFT's, to 45% of their starting temperature, and then to 300 K in a few ps. VASP, in r²SCAN+rVV10 without spin, then relaxed each glass's atoms and volume at 0 K. Springs kept the hot anions from pairing. So fast a quench leaves more disorder than a real glass has, and the composition may really crystallise or unmix.", "cells": 6, "density": {"method": "The volume that VASP's r²SCAN+rVV10 gave after the learned potential's quench.", "known_error": "It was 4% from the measured density (root mean square) in 45 oxide glasses and dense films.", "g_per_cm3": 4.98}, "thermal_conductivity": {"method": "Calculated by the harmonic theory of Allen and Feldman, in r²SCAN+rVV10 without spin, by our plane-wave PAW DFT code. That relaxed each cell's atoms again at its volume, to 0.003 eV/Å, and found its force constants by perturbation theory, at 500 eV and Γ. They were interpolated to 4×4×4 wavevectors, with the long-ranged forces of the Born charges. A mode's diffusivity sums its couplings to the others by the heat flux, and we gave that sum's delta function a Gaussian's standard deviation of 1.4 meV, which is four spacings of the lower half of the modes. The modes have Bose–Einstein statistics, and the structure is frozen at every temperature. Anharmonicity, the long free paths of sound waves, any electrons' heat and a film's interfaces are left out.", "known_error": "It usually reads low, and it failed its check on films. For about 55 bulk oxide glasses at room temperature, it gave a median 0.8 of the measured value, and 0.65 to 1.1 for eight in ten. About a quarter of those were measured as diffusivities, which we multiplied by our own heat capacities. For 19 oxide and nitride films the median was 0.8 too, but that range was 0.5 to 1.6, and it predicted the changes between one laboratory's films no better than assuming none. In–Zn and In–Ga–Zn oxides read 0.45 to 0.75, and no oxide of Hf or Zr could be checked. Other temperatures are nearly unchecked, and the cold values can be much lower still, as Si₃N₄'s was at 100 K.", "numerical_tests": "In tests on three to fourteen oxide cells each, other k-points, a higher cutoff or HSE06 moved the value at 300 K by under 2%. Twice the atoms moved Al₂O₃'s by 2%, and SiO₂'s by −1 ± 8%. VASP's force constants, with our own sum, agreed within 3% in two cells.", "at_300_k_w_per_m_k": 0.806, "its_standard_error_over_the_cells": 0.01, "by_cell_at_300_k_w_per_m_k": {"1": 0.803, "2": 0.823, "3": 0.769, "4": 0.846, "5": 0.762, "6": 0.834}, "thermal_diffusivity_at_300_k_mm2_per_s": 0.364, "by_temperature_w_per_m_k": {"100 K": 0.35, "150 K": 0.514, "200 K": 0.639, "250 K": 0.734, "300 K": 0.806, "400 K": 0.903, "500 K": 0.962, "600 K": 0.998}}, "minimum_thermal_conductivity": {"method": "Cahill and Pohl's formula, for comparison, with the speeds of sound from Voigt's averages of VASP's r²SCAN+rVV10 elastic constants. For those a learned potential proposed how the ions follow a strain.", "known_error": "For about 75 oxides and nitrides, the value at 300 K was a median 1.0 times the measured one, and 0.7 to 1.6 for eight in ten. Such cells' Young's moduli average about a fifth under the measured ones, so the speeds are probably a tenth low.", "longitudinal_and_transverse_speeds_km_per_s": [5.83, 3.24], "at_300_k_w_per_m_k": 1.1, "at_high_temperature_w_per_m_k": 1.3}, "thermodynamics": {"method": "Our harmonic sums over the same r²SCAN+rVV10 modes of our DFT code, at constant volume.", "known_error": "They weren't checked against measurements. They leave out anharmonicity, expansion, the glass transition and the configurational entropy.", "heat_capacity_j_per_g_k": {"100 K": 0.155, "150 K": 0.248, "200 K": 0.327, "250 K": 0.393, "300 K": 0.445, "400 K": 0.519, "500 K": 0.566, "600 K": 0.596}, "vibrational_entropy_at_300_k_j_per_k_and_mole_of_atoms": 15.2, "zero_point_energy_mev_per_atom": 89.8}, "vibrations": {"method": "Our sums over the same harmonic r²SCAN+rVV10 modes and Allen–Feldman diffusivities of our DFT code, with the cells pooled. A participation ratio is 1 where all atoms share a mode's energy equally.", "known_error": "They weren't checked against measurements. In four cells of various glasses, VASP's wavenumbers agreed within about 5 cm⁻¹ (root mean square). So small a cell describes the lowest band poorly, and overstates a localised mode's participation ratio.", "columns": ["per cent of the modes", "their mean diffusivity in mm²/s", "per cent of the conductivity at 300 K", "their mean participation ratio at Γ", "per cent of the infrared intensity at Γ, by the Born charges of every cell"], "by_wavenumber_per_cm": {"0 to 100": [5.7, 0.652, 15.6, 0.15, 0.5], "100 to 200": [13.0, 0.409, 21.4, 0.3, 2.4], "200 to 300": [13.8, 0.393, 20.2, 0.44, 4.9], "300 to 400": [12.9, 0.359, 15.6, 0.41, 7.6], "400 to 500": [11.7, 0.307, 10.5, 0.39, 10.4], "500 to 600": [10.5, 0.272, 7.0, 0.33, 12.9], "600 to 700": [8.3, 0.252, 4.2, 0.3, 11.7], "700 to 800": [7.0, 0.212, 2.4, 0.21, 13.0], "800 to 900": [5.6, 0.199, 1.4, 0.16, 13.3], "900 to 1000": [5.6, 0.193, 1.0, 0.14, 10.7], "1000 to 1100": [4.3, 0.2, 0.6, 0.11, 8.6], "1100 to 1200": [1.5, 0.147, 0.1, 0.04, 3.8], "1200 to 1300": [0.1, 0.013, 0.0, 0.02, 0.2]}}, "dielectric_response": {"method": "Perturbation theory in r²SCAN+rVV10 by our DFT code, on a shifted 2×2×2 mesh, with the ions' part from the harmonic modes at Γ. One soft mode can dominate that part in a cell, so these are medians over every cell.", "known_error": "These weren't themselves checked against measurements. In 356 oxide cells both constants were a median 2% above those of a method in VASP, whose static constant erred by about 25% against measured oxides. That one was 1.6 to 1.8 times too high for five of nine films with much La or Zr, and only 0.4 to 0.6 of the four highest measured constants, those of Nb₂O₅, SrTa₂O₆, LaLuO₃ and a bismuth borate.", "electronic_dielectric_constant": 3.42, "static_dielectric_constant": 10.2, "mean_born_charges_e": {"Al": 2.86, "Hf": 4.52, "N": -2.38, "O": -2.04, "Si": 3.31}}, "run_times": ["r²SCAN+rVV10 relaxation, perturbation theory with a field and Allen–Feldman sums in our DFT code, 6 runs (101 atoms): 493 to 603 s each on 16 vCPUs (AMD EPYC)."]}